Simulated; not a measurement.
{"formula": "BaMnIrO6", "space_group": "P312", "property": "electronic permittivity and Born charges", "method": {"name": "HSE06 perturbation theory, with the ions held, on the structure from r²SCAN+U (U = 1.7 eV on Mn), in its magnetic order", "program": "dft", "known_error": "In our tests of HSE06 on 15 magnetic insulators, beside four in which it gave no value or didn't finish, the electronic permittivity was typically 6% from the measured one, and no crystal's mean error was much over 10%, except in two compounds of Eu, whose values were 20 and 51% too high, but no tested crystal had a moment on a 4d or 5d metal."}, "notes": ["The indices and the reflectance, at normal incidence, hold well below the gap and above the vibrations, and the polarisability is by Clausius and Mossotti's relation. A single permittivity is a mean over directions, and the single index and the reflectance follow from the mean electronic permittivity. The principal indices are listed lowest first, and the birefringence is their spread.", "Tensors have x along a and y in the plane of a and b, and a Born tensor is that of the atom at its site's listed position, with a row for each direction of the field.", "The structure's stability wasn't tested in HSE06.", "The values leave out spin–orbit coupling.", "The remaining notes are on the crystal's structure and ground state.", "The magnetic orders were compared without spin–orbit coupling, which is strong on Ir, and can change which is lowest.", "r²SCAN+U can choose the wrong magnetic order, or give one to a crystal that really has none."], "caution": "Some of these results are doubtful; see the notes after them.", "values": {"electronic_permittivity": 5.74, "refractive_index": 2.4, "principal_refractive_indices": [1.91, 2.604, 2.604], "birefringence": 0.694, "reflectance_below_the_gap": 0.169, "electronic_polarisability_Å3_per_formula_unit": 19.0, "electronic_permittivity_tensor": [[6.78, 0, 0], [0, 6.78, 0], [0, 0, 3.65]], "born_charges_e": [{"site": "Ba", "mean": 3.07, "tensor": [[2.46, 0, 0], [0, 2.46, 0], [0, 0, 4.28]]}, {"site": "Mn", "mean": 4.8, "tensor": [[6.65, 0, 0], [0, 6.65, 0], [0, 0, 1.1]]}, {"site": "Ir", "mean": 6.13, "tensor": [[7.62, 0, 0], [0, 7.62, 0], [0, 0, 3.17]]}, {"site": "O", "mean": -2.33, "tensor": [[-3.4, -1.0, -0.59], [-1.67, -2.17, 0.24], [-0.54, 0.36, -1.42]]}]}, "structure": {"cell": {"a": 5.111, "c": 5.752}, "sites": [["Ba", "1a", 0, 0, 0], ["Mn", "1d", "1/3", "2/3", 0.5], ["Ir", "1f", "2/3", "1/3", 0.5], ["O", "6l", 0.0043, 0.384, 0.6838]], "relaxed_in": "r²SCAN+U (U = 1.7 eV on Mn)", "starting_structure": "a calculated one from the Alexandria database"}, "ground_state": {"method": "r²SCAN+U", "program": "dft", "energy_above_hull_meV_per_atom": 0, "magnetic_order": "antiferromagnetic"}, "notes_on_the_results": {"notes": ["Where the gap without exact exchange is narrow or closed, as it is here, HSE06's electronic permittivity can be far off.", "The remaining notes are on the crystal's structure and ground state.", "The crystal has moments on Ir, which has no U, and in our tests on such compounds the gap in r²SCAN+U was typically a third of HSE06's."]}, "run_times": {"this_property": ["HSE06 single point (18 atoms, 48 k-points, spin-polarised): 39 s on 16 vCPUs (AMD EPYC).", "HSE06 DFPT permittivity and Born charges with their ground state (18 atoms, 48 k-points, further k-points of its own for the field's response, spin-polarised): 3.7 min on 32 vCPUs (AMD EPYC).", "Together these used 2.1 vCPU-hours."]}}